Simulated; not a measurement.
{"formula": "CsErZnSe3", "space_group": "Cmcm", "property": "point defect", "of": {"defect": "Cs on Er's site"}, "method": {"name": "r²SCAN+rVV10 supercell at one k-point, searched from several starting structures in PBEsol, corrected for its size, and set against HSE06's band edges", "program": "VASP 6.6.1, with our DFT code for the band edges and the permittivity, and pydefect 0.10.1 for the correction", "known_error": "This sort of defect wasn't checked systematically, but donors' levels deeper than 0.1 eV were 0.4 eV from measured ones on average, and anion vacancies' 0.6 eV, and localised holes were up to 0.8 eV too deep; formation energies were 0.5 eV off for Schottky and Frenkel pairs, nearly all in halides, and a like calculation of neutral oxygen vacancies was 0.8 eV off."}, "notes": ["Charges from +2 to −2 were calculated, in a supercell of 48 atoms whose images lie 10.0 Å apart. There, at one mean-value k-point, away from Γ, VASP relaxed 16 defect structures with PBEsol, and then, with r²SCAN+rVV10, the best at each charge that the defect held. A relaxation stops, often at its first step in the second functional, once it is predicted to gain under 4 meV more in the first or 8 meV in the second, and that gain is counted. One that runs out of steps may have up to 50 meV left. The size correction (after Kumagai and Oba) uses a static permittivity of 6.7 to 12.3 by axis.", "The remaining notes are on the crystal's structure and ground state.", "Er is calculated as trivalent, with its 4f electrons held in the core, so their moment and levels are left out. Its PAW file is pslibrary's, regenerated with an added f projector that was set by agreement with VASP.", "The gap in r²SCAN+rVV10 is usually too narrow, but the 4f levels that are left out, above all Pr's and Tb's, can really lie inside a wide gap, and make the real one narrower still."], "caution": "Some of these results are doubtful; see the notes after them.", "structure": {"cell": {"a": 4.092, "b": 15.799, "c": 10.8}, "sites": [["Cs", "4c", 0, 0.2587, 0.25], ["Er", "4a", 0, 0, 0], ["Zn", "4c", 0, 0.5407, 0.25], ["Se", "4c", 0, 0.946, 0.25], ["Se", "8f", 0, 0.3817, 0.5564]], "relaxed_in": "r²SCAN+rVV10", "starting_structure": "a measured one from the Crystallography Open Database"}, "values": {"host_band_gap_eV": 3.05, "stable_charges": [0, -1, -2], "further_charges_may_be_stable": true, "transition_levels": [{"charges": "0/-1", "above_valence_band_eV": null, "below_conduction_band_eV": null}, {"charges": "-1/-2", "above_valence_band_eV": 1.24, "below_conduction_band_eV": 1.81, "kind": "hole localised at the defect"}], "formation_energy_with_fermi_level_at_valence_band_top_eV": {"0": 2.93, "-1": 3.62, "-2": 4.86}, "formation_energy_with_fermi_level_in_mid_gap_eV": 1.81, "growth_for_these_energies": {"favours_the_defect": "most", "chemical_potentials_from_elements_at_0_K_eV": {"Cs": -2.06, "Er": -5.45}, "in_equilibrium_with": ["solid Cs₂Se₃ from the Materials Project", "solid Cs₂ZnSe₂ (structure by analogy)", "solid Cs₂Zn₃Se₄ (structure by analogy)"]}, "opposite_growth": {"chemical_potentials_from_elements_at_0_K_eV": {"Cs": -2.0, "Er": -3.01}, "in_equilibrium_with": ["elemental Zn", "solid ZnSe from the Materials Project", "solid CsEr₃Se₅ from the Materials Project"], "adds_to_formation_energy_eV": 2.38}, "unpaired_electrons_outside_4f_shells": {"0": 0, "-1": 1, "-2": 0}, "capture_of_a_carrier": {"charge_before": -1, "captures": "electron", "zero_phonon_line_eV": 1.81, "relaxation_energy_eV": 0.63, "mean_phonon_energy_meV": 16, "huang_rhys_factor": 38.5, "classical_barrier_to_nonradiative_capture_eV": 0.54, "emission_peak_if_radiative_eV": 1.17, "emission_width_at_300_K_eV": 0.43}}, "ground_state": {"method": "r²SCAN+rVV10", "program": "our DFT code", "energy_above_hull_meV_per_atom": 0, "magnetic_order_without_4f_moments": "none"}, "notes_on_the_results": {"notes": ["Aligned by the mean electrostatic potential, HSE06's valence-band top lies 0.29 eV below r²SCAN+rVV10's, and its conduction-band bottom 0.19 eV above r²SCAN+rVV10's, whose gap is 2.57 eV with the supercell's settings. The 4f electrons of Er are held in the core, so any band edge, level or trapping that they would bring is left out. Unless it is said below, a deep level stays put while those edges move, so its depth changes by that edge's shift.", "The level (0/−1) isn't settled, since if the localised hole comes out too deep, it comes out too near the valence band. The crossing (0/−2) doesn't depend on that, and lies 0.96 eV above the valence-band top. At the level (−1/−2) the hole is localised on a pair of Se that were 3.80 Å apart. Its energy is taken from the orbital that it empties, in the distorted cell with that orbital filled, since r²SCAN would spread it out, and moves with the valence-band top from r²SCAN to HSE06.", "At a charge of −2, it has 6 Se at 3.09 to 3.27 Å and 4 Zn at 3.45 to 3.50 Å, where Er had 6 Se at 2.84 Å and 4 Zn at 3.45 Å. At a charge of 0, it has 4 Se at 3.14 to 3.34 Å, 2 Zn at 3.50 to 3.64 Å and 1 Cs at 3.79 Å, where Er had 6 Se at 2.84 Å and 4 Zn at 3.45 Å (of which 2 Zn are now 3.91 to 4.17 Å away and 2 Se are now 3.89 to 4.25 Å away), and lies 1.7 Å off the site, and one Se atom has moved 1.4 Å away from the defect's site, and two Se have formed a bond of 2.44 Å. At a charge of −1 the defect has the localised hole. It is shared by two Se, which close from 3.80 to 3.22 Å and hold 44% and 24% of its orbital.", "At a charge of −1 the defect can capture an electron from the conduction-band bottom, which frees 1.81 eV. The atoms then move, by 12.1 amu^½ Å in mass-weighted distance, and give 0.63 eV to phonons, so the emission peaks at 1.17 eV. Of that relaxation, 0.16 eV is the correction for the cell's size, mostly for the ions' polarisation beyond it. The motion and its forces are only those within the cell. By the forces that set off that motion, the phonons' mean energy is 16 meV, and so the Huang–Rhys factor is 39. That makes the band 0.24 eV wide at half its height in the cold, and 0.43 eV at 300 K. The two states' parabolas cross 0.54 eV up, which is the classical barrier to capture without light. Any error in HSE06's gap passes into these energies. Stiff modes rule the phonons' mean energy, so the Huang–Rhys factor is a lower bound. In our tests in GaN, this method's emission peaks were 0.15 to 0.9 eV too low.", "At a charge of +1, r²SCAN+rVV10's own state would be stable. It is left out, since this method can't put a further hole's energy on the same footing as the trapped first one's, so the defect may well turn positive.", "These further numbers aren't settled. A state at a charge of +1 isn't counted, since this method can't put a further, loosely held hole on the same footing as the trapped first one. If it is counted, then by r²SCAN+rVV10's own states, at +2, +1, 0, −1 and −2, without the trapped one, (+1/0) lies 0.32 eV above the valence-band top.", "These numbers aren't settled, and are only for information. Counted from the valence-band top, the runs put the level (0/−1) at 0.69 eV.", "With the Fermi level less than 0.62 eV below the conduction-band bottom its energy is below zero, so it would form until it had pushed the Fermi level back.", "The charge −1 is stable by only 0.28 eV, which is within this method's error, so it may not be stable at all. This Cs has no valence electron left to give once the defect's charge is −2, so at 0 the further holes are on the host's atoms. Only the nearest neighbours are listed, so longer bonds may be left out. HSE06 often makes so wide a gap too narrow, by a few tenths of an eV or, in the widest, by over 2 eV, so levels may lie further from one edge or both than is given, and one just inside the true gap may be missed. The edges' error also passes into the formation energies of charged states, and of those with a shallow or localised carrier."]}, "run_times": {"this_property": ["Our DFT code, r²SCAN single point, 2 runs (12 atoms): 16 s (48 k-points) and 25 s (120 k-points) on 4 vCPUs (Intel Xeon).", "Our DFT code, r²SCAN single point with band energies (12 atoms, 48 k-points, bands at 49 k-points): 9 s on 16 vCPUs (AMD EPYC).", "Our DFT code, r²SCAN single point with band energies (12 atoms, 48 k-points, bands at 8 k-points): 17 s on 4 vCPUs (Intel Xeon).", "Our DFT code, HSE06 single point with band energies (12 atoms, 48 k-points, bands at 1 k-point): 5.4 min on 16 vCPUs (Intel Xeon).", "Our DFT code, r²SCAN single point with band energies (12 atoms, 81 k-points, bands at 4 k-points): 59 s on 4 vCPUs (Intel Xeon).", "Our DFT code, r²SCAN DFPT Γ-point phonons, permittivity and Born charges with their ground state (12 atoms, 81 k-points, 768-point k-mesh for the field's response in a reduced basis): 32 min on 16 vCPUs (Intel Xeon).", "pydefect, finite-size charge corrections, 23 runs: 1 to 7 s each on 4 vCPUs (AMD EPYC), summing to 65 s.", "Its runs, timed or not, include those on the perfect crystal, and any on an element, but not those behind its hull of competing phases."]}}